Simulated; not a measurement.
{"formula": "Ga0.633B0.367N", "space_group": "P6_3mc", "property": "random alloy", "of": {"alloy": "Ga1-xBxN", "x": 0.367}, "method": {"name": "r²SCAN on a special quasirandom cell of 120 atoms, at 0 K and without the entropy of mixing; the gap is HSE06's without spin–orbit coupling, self-consistent on one k-point, plus what a dense mesh adds in the end members, and with degenerate band edges averaged", "program": "The DFT code, and icet 4.0 for the arrangement", "known_error": "In our tests on 14 alloys of tetrahedral semiconductors, the gap (with spin–orbit coupling, where that was calculated) was on average 0.2 eV narrower than the measured one (mostly at low temperature)."}, "notes": ["The distances are means over each shared site's 4 nearest atoms in the structure that is given, and leave out any bond that the cell has formed since.", "The formation energy is relative to α-Ga, α-rhombohedral B and N₂ molecules.", "Our list of phases has no other structure of this formula, so none was compared."], "caution": "Some of these results are doubtful; see the notes after them.", "structure": {"cell": {"a": 2.981, "c": 4.864}, "sites": [[{"Ga": 0.633, "B": 0.367}, "2b", "1/3", "2/3", 0], ["N", "2b", "1/3", "2/3", 0.3774]], "relaxed_in": "r²SCAN", "starting_structure": "one between the relaxed GaN and BN, both begun in the structure of GaN, which is a calculated one from the Materials Project"}, "values": {"band_gap_eV": 3.94, "band_gap_with_spin_orbit_eV": 3.94, "gap_type": null, "bowing_at_this_x_eV": null, "end_members_gaps_in_this_structure_eV": {"GaN": 3.2, "BN": 6.53}, "mixing_energy_meV_per_atom": 233.4, "interaction_parameter_eV_per_shared_site": 2.01, "formation_energy_eV_per_atom": -0.657, "density_g_per_cm3": 5.52, "volume_Å3_per_atom": 9.35, "volume_above_vegards_law_percent": 3.0, "mean_lengths_of_the_given_structures_bonds_Å": {"Ga–N": 1.93, "B–N": 1.68}}, "ground_state": {"method": "r²SCAN", "program": "dft", "energy_above_hull_meV_per_atom": 262}, "notes_on_the_results": {"notes": ["The cell didn't keep the structure that is given, since its atoms lie 0.28 Å (rms) from their sites, so its values are those of a distorted form.", "The valence top has only 24% of its weight at Γ, unlike an end member's, so the gap counts as neither direct nor indirect. It may be narrower in a larger cell.", "The bowing has no value, since a band edge is unlike the end members'. Taken as they stand, the gaps would give 7.73 eV.", "That figure is of the gap at Γ, which is 3.20 eV in GaN and 10.10 in BN.", "Among measured and predicted phases the hull is of GaN (P6_3mc) and BN (P6_3/mmc), and lies 29 meV per atom below the end members in this structure, from which the mixing energy is taken.", "The structure is the supercell's average, in GaN's symmetry, and the atoms lie up to 0.71 Å from its sites. A learned potential took the relaxation's first steps, and DFT finished it."]}, "run_times": {"this_property": ["r²SCAN single point, 6 runs (4 atoms): from 2 s (2,025 k-points) to 16 s (245 k-points, spin-polarised) on 4 vCPUs, summing to 38 s.", "r²SCAN relaxation, 2 runs (4 atoms): 5 s (486 k-points, 6 steps) and 16 s (245 k-points, 4 steps) on 4 vCPUs.", "r²SCAN relaxation (120 atoms, 2×2×2 k-mesh, 6 steps): 4.4 min on 16 vCPUs (AMD EPYC).", "r²SCAN single point with band energies, 7 runs (4 atoms): from 1 s (486 k-points, bands at 22 k-points) to 13 s (245 k-points, bands at 125 k-points) on 4 vCPUs, summing to 26 s.", "r²SCAN single point with band energies (120 atoms, 1 k-point, bands at 4 k-points): 69 s on 16 vCPUs (AMD EPYC).", "The learned potential PET-MAD, first guess at the structure, which DFT may not use (4 atoms): 9 s on 4 vCPUs (Intel Xeon).", "The learned potential PET-MAD, relaxations of the shaken end members, with the choice of their supercell (120 atoms): 45 s on 4 vCPUs (Intel Xeon).", "HSE06 single point with band energies, 4 runs (4 atoms, bands at 3 k-points): from 6 s (30 k-points) to 33 s (245 k-points) on 16 vCPUs, summing to 59 s.", "icet and the learned potential PET-MAD, search for a special quasirandom structure, and its relaxation to start DFT from (120 atoms): 68 s on 4 vCPUs (Intel Xeon).", "r²SCAN+SOC single point with band energies, 2 runs (4 atoms, 30 k-points, bands at 3 k-points): 3 to 8 s each on 4 vCPUs (AMD EPYC).", "HSE06 single point with unfolded bands (120 atoms, 1 k-point, bands at 2 k-points): 15 min on 16 vCPUs (AMD EPYC).", "Together these used 5.9 vCPU-hours.", "Its runs, timed or not, include those on its pure end members."]}}